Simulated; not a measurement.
{"formula": "TlBa2DyS5", "space_group": "Cmc2_1", "property": "refractive index and optical absorption", "method": {"name": "r²SCAN+rVV10 by independent particles, moved to HSE06's gap, without excitons, local fields, phonons or spin–orbit coupling", "program": "our DFT code", "known_error": "We have no test with 4f electrons held in the core, and in our tests on 54 other crystals with direct gaps over 1.2 eV, it missed the refractive index measured below the gap by 3% on average."}, "notes": ["If p, d or f levels of Tl form a band edge, spin–orbit coupling mixes them, which can brighten a weak or forbidden transition, though not one that parity forbids, and can shrink the spread between polarisations. The 4f electrons of Dy are held in the core, so every transition from or to them is missing, and the real crystal can absorb light below these onsets.", "The onsets share the error of HSE06's gap. In our tests on six semiconductors with 4f electrons in the core, HSE06's gap was narrower than the measured one, mostly an edge of absorption, by 0.35 eV on average and by up to 0.6.", "The remaining notes are on the crystal's structure and ground state.", "Dy is calculated as trivalent, with its 4f electrons held in the core, so their moment and levels are left out. Its PAW file is pslibrary's, regenerated with an added f projector that was set by agreement with VASP.", "Without spin–orbit coupling, a narrow gap in r²SCAN+rVV10 of a compound of Sb, Te, Hg or Tl can be too wide as well as too narrow.", "The ground state's values with spin–orbit coupling are our DFT code's without it, plus the changes that VASP finds in r²SCAN, since our DFT code can't add it with our PAW files that hold 4f electrons in the core."], "caution": "Some of these results are doubtful; see the notes after them.", "structure": {"cell": {"a": 4.124, "b": 17.976, "c": 12.899}, "sites": [["Tl", "4a", 0, 0.0386, 0], ["Ba", "4a", 0, 0.3626, 0.1359], ["Ba", "4a", 0, 0.3828, 0.7606], ["Dy", "4a", 0, 0.2883, 0.432], ["S", "4a", 0, 0.0072, 0.6786], ["S", "4a", 0, 0.1417, 0.4455], ["S", "4a", 0, 0.1854, 0.0742], ["S", "4a", 0, 0.21, 0.7939], ["S", "4a", 0, 0.4475, 0.3865]], "relaxed_in": "r²SCAN+rVV10", "starting_structure": "a calculated one from the Alexandria database"}, "values": {"refractive_index_at_long_wavelengths": 2.48, "electronic_permittivity": 6.14, "refractive_index_at_589_nm": 2.72, "refractive_index_at_589_nm_by_polarisation": {"along a": 2.82, "along b": 2.54, "along c": 2.8}, "birefringence_at_long_wavelengths": 0.123, "birefringence_at_589_nm": 0.274, "abbe_number": null, "onset_of_direct_absorption_at_1_per_μm_eV": 1.73, "onset_above_band_gap_eV": 0.04, "onset_of_direct_absorption_at_10_per_μm_eV": 2.88, "direct_absorption_at_589_nm_per_μm": 3.8, "efficiency_of_an_ideal_solar_cell_0.5_μm_thick_by_direct_absorption_percent": 27.2}, "ground_state": {"method": "r²SCAN+rVV10", "program": "our DFT code", "energy_above_hull_meV_per_atom": 0, "magnetic_order_without_4f_moments": "none"}, "notes_on_the_results": {"notes": ["Every transition is moved up by 0.57 eV, which makes the least direct gap 1.69 eV, as in HSE06. That is also its band gap.", "The transition across r²SCAN+rVV10's least direct gap, at Γ, is weak: its Kane energy 2|p|²/m is 0.96 eV, as a mean over polarisations (0.00 along a, 2.9 along b and 0.00 along c). The first transition at that point whose mean Kane energy is 1 eV or more lies 0.03 eV higher.", "Some polarisation reaches 1 per μm at 1.70 eV, and at 1.79 eV all of them do, a spread of 0.09 eV. By axis, it is first reached at 1.73 eV along a, 1.70 eV along b and 1.79 eV along c.", "Up to 9 eV, the mean ε₂, smoothed by 0.1 eV, has peaks of 8.0 at 6.1 eV and 7.9 at 7.4 eV.", "Light of 589 nm lies above the direct gap, so the index there is the real part of a complex one, which we haven't tested and which can change fast with the wavelength. The mean index rises by 0.0268 from 656 to 486 nm, for an Abbe number of 64.3, which doesn't count, since the crystal absorbs at or near those wavelengths.", "Sunlight (AM1.5G) offers 22.8 mA/cm² above the band gap of 1.69 eV, of which a film 500 nm thick on a mirror, with no reflection at its front, absorbs 21.3. With only the radiative loss of a perfect absorber with that gap, a film's efficiency would be 27.2%."]}, "run_times": {"this_property": ["Our DFT code, HSE06 single point with band energies (18 atoms, 60 k-points, bands at 2 k-points): 3.2 min on 32 vCPUs (AMD EPYC).", "Our DFT code, r²SCAN+rVV10 single point with independent-particle optics (18 atoms, 40 k-points, 20-point k-mesh for the optics, 190 bands, k·p interpolation between the k-points): 2.2 min on 4 vCPUs (AMD EPYC).", "Our DFT code, r²SCAN+rVV10 single point with independent-particle optics (18 atoms, 40 k-points, 1 k-point for the optics, 58 empty bands): 67 s on 4 vCPUs (AMD EPYC).", "Together these used 1.9 vCPU-hours."]}}